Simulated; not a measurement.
{"property": "adsorption energy", "adsorbate": "BCl3", "adsorbate_name": "boron trichloride", "adsorbate_formula": "BCl3", "surface": "bare β-Ga₂O₃(010)", "series": ["Adsorption of chlorinating gases on bare β-Ga₂O₃(010), changing the gas", "Adsorption of the compounds MCl3 on bare β-Ga₂O₃(010), changing the central atom M", "Adsorption of BCl3 on bare oxides, changing the oxide", "Adsorption of BCl3 on β-Ga₂O₃(010), changing how the surface is ended"], "definition": "The energy of the slab with one adsorbate, less those of the relaxed clean slab and the free adsorbate, so that a negative one means binding. It has no zero-point, thermal or spin–orbit term.", "method": "Plane-wave PAW DFT, with a dipole correction and Gaussian smearing of 0.01 eV, extrapolated to none. r²SCAN+rVV10 relaxed the slabs at a cutoff of 570 eV with the Γ point. rev-vdW-DF2, RPBE-D3, HSE06-D3 and ωB97M-V are self-consistent single points on those structures, at 510 eV (570 for ωB97M-V). D3 is the dftd3 library's, with zero damping for RPBE and Becke–Johnson damping for HSE06. The free adsorbate is in a box, at Γ. The DFT code's cutoffs are the middle of a smooth edge, and its single points have its search for lower electronic states. The slab's runs have no spin, and that with the adsorbate was tested for a magnetic state.", "slab": "The slab was cut from the bulk crystal, with 6 planes, of which the lowest 2 are held. Its back is bare and relaxed. Its cell has 48 Ga and 72 O, and one adsorbate on one side, which is 0.73 per nm².", "search": "The learned potential PET-MAD with D3 and another learned potential proposed poses from 208 starts and 48 further moves. DFT took a few steps in 10 trials, and went on to relax 6. The search was for the whole molecule, and didn't look for its reactions, whose products may lie much lower. Starts were put in contact, so a barrier may lie between the gas and a structure here.", "known_errors": "Against 25 measured energies of small molecules on bare MgO, TiO₂ and ZnO, r²SCAN+rVV10 passed our check. It missed them by 0.12 eV on average (20% of their mean), always binding too strongly, and changes between like cases by 0.08 eV (23%). The other methods' errors in the energies were 9% in rev-vdW-DF2, 17% in RPBE-D3, 24% in HSE06-D3 and 19% in ωB97M-V. None of those adsorbates had B or Cl, so this case counts as unchecked. In 76 adsorptions of molecules on silicon and, less often, its oxide and nitride, mostly weak ones, the mean differences from our values corrected to CCSD(T) were 8% (0.05 eV) for r²SCAN+rVV10, 10% for rev-vdW-DF2, 12% for ωB97M-V, 15% for RPBE-D3 and 17% for HSE06-D3. In 70 random cases, two searches that were at least as thorough as this one differed by over 0.05 eV in five (by up to 1.2 eV, or about 50%), and in a sixth only one of them found a minimum with the molecule whole. So a lower structure is missed in a few per cent or more. In 25 cases, 1.3 to 2 times the area moved the energy by 0.02 eV on average (1%), and 0.19 at most. In 27 cases on nine crystalline faces, a slab half as thick again moved it by 0.01 eV on average (1%) and 0.08 at most, but on rutile TiO₂(110) the thickness moved it by up to 0.3 eV (12%).", "notes": ["The energies here count from a higher, metastable form."], "adsorption_energy_eV": {"r²SCAN+rVV10": -2.47, "rev-vdW-DF2": -2.08, "RPBE-D3": -1.67, "HSE06-D3": -2.47, "ωB97M-V": -2.47}, "agreement": "The 5 functionals agree on the sign. They span 0.80 eV, or 32% of r²SCAN+rVV10's value.", "lower_product_from_another_start": {"about": "So in r²SCAN+rVV10 the whole adsorbate is at best metastable. The barrier to this wasn't calculated and may be high, and other products may lie lower.", "binding": "It is split into BCl2 (bonded to the surface's Ga and O) and Cl (bonded to the surface's Ga). Within the adsorbate 1 B–Cl bond opened. Within the slab 1 Ga–O bond formed.", "energy_from_the_same_zero_eV": {"r²SCAN+rVV10": -4.15, "rev-vdW-DF2": -3.73, "RPBE-D3": -3.43, "HSE06-D3": -4.25, "ωB97M-V": -4.25}}, "log10_of_the_desorption_rate_per_s": {"about": "Only an estimate, which takes the binding energy for the barrier. Its prefactor of 1e16 per second is assumed, and could be off by two or three powers of ten. Each 0.1 eV of error in the energy is about another, and r²SCAN+rVV10 mostly binds too strongly, so the true rate is probably higher, and may lie outside the range. A reaction may come first.", "150 °C": {"r²SCAN+rVV10": -13, "range_over_the_functionals": [-13, -4]}, "300 °C": {"r²SCAN+rVV10": -6, "range_over_the_functionals": [-6, 1]}}, "in_r²SCAN+rVV10": {"geometry": {"about": "A bond here is a distance within 0.4 Å of the sum of two covalent radii, or 0.3 Å with H.", "binding": "Its B is bonded to 1 O of the surface; 2 of its Cl are each bonded to 1 Ga of the surface.", "bonds_to_the_surface": {"adsorbate B (which had bonds to 3 Cl) to surface O (which had bonds to 2 Ga)": {"ang": [1.4], "bond_index_ICOBI": [0.97]}, "adsorbate Cl (which had bonds to 1 B) to surface Ga (which had bonds to 4 O)": {"ang": [2.37, 2.56], "bond_index_ICOBI": [0.55, 0.35]}}, "height_of_its_lowest_B_over_the_outermost_O_ang": 1.29, "its_most_changed_bonds_free_and_adsorbed_ang": {"B–Cl": [[1.739, 1.992], [1.739, 1.896], [1.739, 1.857]]}, "angles_free_and_adsorbed_deg": {"at its bonded B": [[120.0, 120.0, 120.0], [102.5, 110.2, 110.7]]}, "largest_move_in_the_slab_but_for_H_ang": {"Ga": 0.25}, "shortest_distance_to_its_periodic_images_ang": 8.68}, "parts_of_the_energy_eV": {"straining_the_slab": 1.14, "straining_the_adsorbate": 2.31, "joining_the_two_in_those_shapes": -5.92}, "rVV10's_term_within_the_whole_eV": -0.44, "bader_charges_e": {"net_on_the_adsorbate's_atoms": 0.23, "at_its_closest_bonds_before_and_after": {"adsorbate B (which had bonds to 3 Cl)": [2.12, 2.15], "surface O (which had bonds to 2 Ga)": [-1.23, -1.5], "adsorbate Cl (which had bonds to 1 B)": [-0.71, -0.59], "surface Ga (which had bonds to 4 O)": [1.92, 1.95]}}, "dipole_of_the_free_adsorbate_debye": 0.0, "shift_of_the_vacuum_level_on_adsorption_eV": 0.06, "vibrations": {"about": "Harmonic and unscaled. The slab is fixed but for atoms bonded to the adsorbate (unless 6.5 or more times as heavy as their partner), so some modes are partly the slab's. The zero-point change is with all of it fixed. The adsorbed list has only modes with over 12% of their kinetic energy on the adsorbate. Modes against the surface are rough, and those under 100 cm⁻¹ aren't listed.", "free_per_cm": [956, 953, 471, 455, 254, 254], "adsorbed_per_cm": [1105, 700, 650, 548, 486, 367, 361, 325, 284, 266, 243, 231, 204, 195, 171, 164], "change_of_zero_point_energy_on_adsorption_eV": 0.03}, "other_relaxed_structures": [{"binding": "Its B is bonded to 1 O of the surface; 3 of its Cl are each bonded to 1 Ga of the surface. Within the slab 1 Ga–O bond opened and 1 Ga–O bond formed.", "closest_bonds": ["adsorbate B (which had bonds to 3 Cl) to surface O (which had bonds to 3 Ga), 1.35 Å", "adsorbate Cl (which had bonds to 1 B) to surface Ga (which had bonds to 4 O), 2.34 Å"], "energy_from_the_same_zero_eV": -2.4}], "structure": {"about": "In Å, from the slab's nearest atom, with z along the outward normal.", "cell_ang": [[11.595, 0.0, 0.0], [-2.913, 11.854, 0.0], [0.0, 0.0, 29.0]], "adsorbate": ["B 0.02 0.38 1.35", "Cl 0.15 -1.44 2.13", "Cl 1.47 1.45 1.92", "Cl -1.45 1.29 2.04"], "nearest_atoms_of_the_slab": ["O 0.00 0.00 0.00", "Ga 0.05 -2.00 -0.16", "Ga 2.87 1.64 -0.21", "Ga -2.87 1.62 -0.22", "O -2.85 -0.16 0.03", "O 2.97 -0.13 0.03", "Ga 0.03 1.01 -1.56", "O 3.00 3.54 0.02", "O -0.03 -3.90 0.01", "O -2.81 3.50 0.04", "O -0.19 3.82 0.05", "O 1.60 1.90 -1.62", "Ga 1.43 4.33 -0.29", "O -1.55 1.93 -1.60", "O 1.34 -2.06 -1.53"]}}, "orbital_levels_from_the_vacuum_eV": {"about": "A thin slab's edges differ from a thick crystal's, and may be those of either face. An empty level within 1.2 eV of the vacuum is left out.", "r²SCAN+rVV10": {"clean_slab_over_the_whole_zone": {"highest_filled": -6.41, "lowest_empty": -4.49}, "free_adsorbate": {"highest_filled": -8.0, "lowest_empty": -2.4}, "with_the_adsorbate_on_the_mesh": {"highest_filled": -6.46, "lowest_empty": -4.47, "shares_of_those_on_the_adsorbate": [0.0, 0.01]}}, "HSE06": {"clean_slab_over_the_whole_zone": {"highest_filled": -7.19, "lowest_empty": -4.08}, "free_adsorbate": {"highest_filled": -8.71, "lowest_empty": -2.19}, "with_the_adsorbate_on_the_mesh": {"highest_filled": -7.26, "lowest_empty": -4.09, "shares_of_those_on_the_adsorbate": [0.0, 0.01]}}}, "runs_below": "They are those on the slab with its adsorbate, and any that ran out of memory. The references' had like inputs, and are left out with their warnings. The first steps were stopped after six on purpose, which the DFT code can call a failure.", "run_times": ["relaxations with a learned potential, and not DFT (124 atoms): 33 s on one shared H100.", "search for poses with the learned potential PET-MAD-S 1.6.0 and D3 (124 atoms): 861 s on 16 vCPUs (AMD EPYC).", "r²SCAN+rVV10 first steps from several poses in the DFT code, 3 runs (124 atoms): 210 to 273 s each on 8 vCPUs (AMD EPYC).", "r²SCAN+rVV10 relaxation, 5 runs (124 atoms): 72 to 296 s each on 8 vCPUs (AMD EPYC).", "r²SCAN+rVV10 forces at displaced structures, for vibrations, in the DFT code (124 atoms): 1,116 s on 8 vCPUs (AMD EPYC).", "r²SCAN+rVV10 single point, 3 runs (124 atoms): 115 to 324 s each on 8 vCPUs (AMD EPYC, Intel Xeon).", "rev-vdW-DF2 and RPBE single points, 2 runs (124 atoms): 64 to 71 s each on 8 vCPUs (AMD EPYC).", "HSE06 single point, 2 runs (124 atoms): 14 to 20 s each on one H200.", "ωB97M-V single point, 2 runs (124 atoms): 19 to 25 s each on one H200."]}